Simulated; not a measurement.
{"formula": "C11H17N5S2", "space_group": "P-1", "property": "spin–orbit splittings at the band edges", "method": {"name": "r²SCAN with spin–orbit coupling", "program": "dft", "known_error": "In our tests on 11 semiconductors with no atom heavier than tellurium, r²SCAN's split-off energies were typically 5% under the measured ones (in Carrier and Wei, arXiv:cond-mat/0403409), while its gaps are usually too narrow, and its spin splittings have had only one test against measurement (Sakano et al., arXiv:1205.3005)."}, "notes": ["The bands, and so the gap, were made self-consistent with spin–orbit coupling, with no atom moved.", "The crystal has an inversion, which with time reversal keeps every level twofold, so no band's spins are split.", "Coordinates of k are in the reciprocal axes of the conventional cell.", "The remaining notes are on the crystal's structure and ground state.", "In a crystal of molecules, the gap in r²SCAN+rVV10 was typically 35 to 45% narrower than by G₀W₀ in our tests."], "structure": {"cell": {"a": 7.833, "b": 8.142, "c": 11.668, "alpha": 86.84, "beta": 77.69, "gamma": 65.51}, "sites": [["C", "2i", 0.1149, 0.1334, 0.1319], ["C", "2i", 0.1225, 0.5034, 0.1888], ["C", "2i", 0.125, 0.2815, 0.0493], ["C", "2i", 0.1547, 0.6752, 0.18], ["C", "2i", 0.2172, 0.9095, 0.4066], ["C", "2i", 0.2456, 0.4611, 0.5159], ["C", "2i", 0.2551, 0.2751, 0.5288], ["C", "2i", 0.288, 0.0016, 0.588], ["C", "2i", 0.2981, 0.1595, 0.6216], ["C", "2i", 0.3644, 0.7816, 0.7307], ["C", "2i", 0.3668, 0.6082, 0.7628], ["H", "2i", 0.0298, 0.4643, 0.8031], ["H", "2i", -0.02, 0.38, 0.0458], ["H", "2i", 0.0511, 0.1875, 0.222], ["H", "2i", 0.026, 0.0743, 0.1055], ["H", "2i", 0.0691, 0.7623, 0.2576], ["H", "2i", 0.1097, 0.7484, 0.1028], ["H", "2i", 0.191, 0.8063, 0.461], ["H", "2i", 0.1209, 0.5586, 0.5755], ["H", "2i", 0.1645, 0.4293, 0.2669], ["H", "2i", 0.096, 0.985, 0.3658], ["H", "2i", 0.1984, 0.2262, 0.9604], ["H", "2i", 0.2348, 0.5033, 0.4264], ["H", "2i", 0.2569, 0.0254, 0.1302], ["H", "2i", 0.3047, 0.648, 0.174], ["H", "2i", 0.3296, 0.1878, 0.7017], ["H", "2i", 0.3464, 0.846, 0.3384], ["H", "2i", 0.3731, 0.4676, 0.535], ["N", "2i", 0.2203, 0.1963, 0.4433], ["N", "2i", 0.2239, 0.3837, 0.0836], ["N", "2i", 0.2388, 0.0333, 0.4803], ["N", "2i", 0.309, 0.8396, 0.6342], ["N", "2i", 0.3627, 0.4696, 0.7859], ["S", "2i", 0.4229, 0.8968, 0.8298], ["S", "2i", 0.4589, 0.2992, 0.0476]], "relaxed_in": "r²SCAN+rVV10", "starting_structure": "a measured one from the Crystallography Open Database"}, "values": {"r²SCAN_gap_without_the_coupling_eV": 2.38, "r²SCAN_gap_with_the_coupling_eV": 2.38, "valence_top_at": "Γ", "conduction_bottom_at": "near k = (0, 0.33, −0.33)", "valence_spin_splitting_meV": 0, "valence_spin_splitting_coefficient_α_eV_Å": 0, "conduction_spin_splitting_meV": 0, "conduction_spin_splitting_coefficient_α_eV_Å": 0}, "ground_state": {"method": "r²SCAN+rVV10", "program": "dft", "energy_above_hull_meV_per_atom": 237, "magnetic_order": "none"}, "notes_on_the_results": {"notes": ["Without the coupling, neither edge is a threefold level that lies clear of the other bands, so no split-off energy is given."]}, "run_times": {"this_property": ["r²SCAN single point, 2 runs (70 atoms): 11 s (18 k-points) and 21 s (75 k-points) on 16 vCPUs (AMD EPYC).", "r²SCAN single point with band energies, 3 runs (70 atoms, 18 k-points): from 10 s (bands at 15 k-points) to 23 s (bands at 95 k-points) on 16 vCPUs (AMD EPYC), summing to 46 s.", "r²SCAN+SOC single point with band energies (70 atoms, 18 k-points, with a search for the band edges over many further k-points): 34 s on 16 vCPUs (AMD EPYC).", "Together these used 30 vCPU-minutes."]}}